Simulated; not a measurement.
{"formula": "CeMo2Si2C", "space_group": "P4/mmm", "property": "a calculation that gave no result", "of": {"calculation": "magnetocrystalline anisotropy", "settings": {"functional": "r2SCAN", "self-consistent": false}}, "method": {"name": "magnetocrystalline anisotropy, for the crystal as relaxed in r²SCAN", "program": "dft"}, "notes": ["The remaining notes are on the crystal's structure and ground state.", "r²SCAN leaves the 4f electron of trivalent Ce at the Fermi level, which can make an insulator a metal. A partly filled 4f shell has several states in r²SCAN, and a calculation can end in one that is up to 0.1 eV per atom above the lowest.", "r²SCAN can give a metal moments that are too large, or that the real one lacks, and can choose the wrong order."], "structure": {"cell": {"a": 4.218, "c": 5.357}, "sites": [["Ce", "1a", 0, 0, 0], ["Mo", "2e", 0, 0.5, 0.5], ["Si", "2h", 0.5, 0.5, 0.2215], ["C", "1b", 0, 0, 0.5]], "relaxed_in": "r²SCAN", "starting_structure": "a calculated one from the Materials Project"}, "ground_state": {"method": "r²SCAN", "program": "dft", "energy_above_hull_meV_per_atom": 0, "magnetic_order": "antiferromagnetic"}, "notes_on_the_results": {"notes": ["The anisotropy is not settled, since the spins' response to spin–orbit coupling could not be solved."]}, "run_times": {"this_calculation": ["r²SCAN single point with force-theorem magnetic anisotropy, stopped by an error (12 atoms, 250 k-points, spin-polarised): 42 s on 16 vCPUs (AMD EPYC)."]}}